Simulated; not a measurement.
{"formula": "PdAu14In", "space_group": "Amm2", "property": "orbital make-up of the electronic states", "method": {"name": "r²SCAN, with Löwdin's projections of the states", "program": "our DFT code", "known_error": "In our tests on 61 crystals, our DFT code and VASP agreed within 0.05 eV on a centre and 1 point on a share nine times in ten, but another choice of orbitals often changes a share by 10 to 60% of itself, and typically moves a centre by 0.1 eV, or by 0.3 for an early metal's d and 0.7 for a metal's p."}, "notes": ["Our DFT code projects the states on free atoms' orbitals, made orthogonal by Löwdin's method, and our own script averages over energy, so counts and shares are approximate.", "A shell's centre is the mean energy of the middle 80% of its filled states, over all its element's atoms, and its marks are the means around their 10% and 90% points. Its count includes its share of the bonds, so a formally empty shell has one too.", "Energies are from the Fermi level, and states are counted down to −12 eV, or −17 for In 5s and In 5p. A shell may have gaps between its marks, so its centre is a mean and needn't be a level. Weight in a distant band can pull a mark far out, and the centre too.", "Densities of states are of both spins, and are converged to about 5%, except beside narrow peaks and in dips. Those at the Fermi level are averaged over about 0.1 eV, so beside a steep edge they take in its tail.", "These states are calculated without spin–orbit coupling, which would split Au 5d and In 5p."], "caution": "Some of these results are doubtful; see the notes after them.", "values": {"filled_shells": {"Pd 4d": {"electrons_per_atom": 9.4, "centre_eV": -2.48, "lower_mark_eV": -5.0, "upper_mark_eV": -1.4}, "Au 5d": {"electrons_per_atom": 9.8, "centre_eV": -4.39, "lower_mark_eV": -6.4, "upper_mark_eV": -2.4}, "In 5s": {"electrons_per_atom": 1.3, "centre_eV": -6.24, "lower_mark_eV": -9.1, "upper_mark_eV": -1.0}, "In 5p": {"electrons_per_atom": 2.3, "centre_eV": -4.43, "lower_mark_eV": -7.4, "upper_mark_eV": -0.7}}, "states_at_the_fermi_level_per_eV_per_atom": 0.29, "mean_states_per_eV_per_atom_in_ranges_from_the_fermi_level": {"−1.5 to 0 eV": 0.31, "−0.3 to 0 eV": 0.18, "0 to 0.3 eV": 0.33, "0 to 1.5 eV": 0.29}, "shares_at_the_fermi_level_percent": {"Au 5d": 26, "In 5p": 11, "Pd 4d": 7, "In 5s": 2, "the rest": 54}, "states_at_the_fermi_level_per_eV_per_atom_of_its_element": {"Pd 4d": 0.32, "Au 5d": 0.088, "In 5s": 0.099, "In 5p": 0.51}}, "structure": {"cell": {"a": 9.652, "b": 5.759, "c": 10.101}, "sites": [["Pd", "2a", 0, 0, 0], ["Au", "2b", 0.5, 0, 0.1668], ["Au", "2b", 0.5, 0, 0.6666], ["Au", "4c", 0.2485, 0, 0.8336], ["Au", "4c", 0.2507, 0, 0.3326], ["Au", "4d", 0, 0.2489, 0.2499], ["Au", "4e", 0.5, 0.2498, 0.4172], ["Au", "8f", 0.2485, 0.2488, 0.0824], ["In", "2a", 0, 0, 0.4999]], "relaxed_in": "r²SCAN", "starting_structure": "a calculated one from the Alexandria database"}, "ground_state": {"method": "r²SCAN", "program": "our DFT code", "energy_above_hull_meV_per_atom": 10, "magnetic_order": "none"}, "notes_on_the_results": {"notes": ["Within 1.5 eV of the Fermi level the density of states, per eV and atom and averaged over about 0.1 eV, is highest (0.56) at the lower end of that range. Within 1.5 eV of the Fermi level it is lowest (0.16) at −0.20 eV.", "The rest of the states lies in shells that aren't named, such as most elements' outer s, or in no orbital, as between the atoms. At the Fermi level it is so large that the named shells are a poor description. Most metals' empty p shells aren't projected on, so their neighbours' counts and shares take in part of that weight."]}, "run_times": {"this_property": ["Our DFT code, r²SCAN single point with density of states (16 atoms, 196 k-points, 1,183-point k-mesh for the density of states): 97 s on 16 vCPUs (Intel Xeon)."]}}